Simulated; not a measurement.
{"formula": "CuSi2P3", "space_group": "Imm2", "property": "dielectric response", "method": {"name": "r²SCAN perturbation theory, at 0 K", "program": "dft", "known_error": "In our tests against measurements, in r²SCAN, electronic permittivities were typically 5% off (81 crystals)."}, "notes": ["HSE06, or a U, can also open a gap in a crystal that is really a metal, and an insulator's response then doesn't apply to it."], "caution": "Some of these results are doubtful; see the notes after them.", "structure": {"cell": {"a": 3.682, "b": 11.032, "c": 5.273}, "sites": [["Cu", "2a", 0, 0, 0], ["Si", "4d", 0, 0.3367, 0.0096], ["P", "2b", 0, 0.5, 0.2522], ["P", "4d", 0, 0.1664, 0.2505]], "relaxed_in": "r²SCAN", "starting_structure": "a calculated one from the Alexandria database"}, "values": {"static_permittivity": null, "electronic_permittivity": null, "ionic_permittivity": null, "refractive_index": null, "principal_refractive_indices": null, "birefringence": null, "reflectance_below_the_gap": null, "electronic_polarisability_Å3_per_formula_unit": null, "static_permittivity_tensor": null, "electronic_permittivity_tensor": null, "born_charges_e": null, "infrared_active_frequencies_cm-1": null, "permittivity_that_each_adds": null, "other_optical_frequencies_cm-1": null, "highest_polar_longitudinal_frequency_cm-1": null}, "ground_state": {"method": "r²SCAN", "program": "dft", "energy_above_hull_meV_per_atom": 5, "magnetic_order": "none"}, "notes_on_the_results": {"notes": ["No permittivity is given. In r²SCAN the crystal has no gap, so it screens a steady field completely.", "The crystal has no gap in r²SCAN, and a separate run found one of 0.27 eV in HSE06.", "The remaining notes are on the crystal's structure and ground state.", "The crystal lies 5 meV per atom above another structure of this formula, one from Alexandria in space group Cc.", "The ground state's bands, in r²SCAN, touch or overlap only slightly, and that functional can close a real gap."]}}